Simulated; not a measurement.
{"material": "HfO2 with Te on 6.25% of the cation sites, stress-free", "series": ["HfO2 with 2 X on cation sites, in a cell of 32 formula units, stress-free: the element X changes", "Fluorite oxides with 2 Te on cation sites, in a cell of 32 formula units, stress-free: the host changes", "HfO2 with n Te on cation sites, in a cell of 32 formula units, stress-free: the number n changes"], "method": "Plane-wave PAW DFT in our DFT code, with static nuclei, in a neutral periodic cell of 32 formula units, Hf30Te2O64. Structures were searched with the learned potential PET-MAD, which also proposed the steps, and relaxed on r²SCAN+rVV10's forces at the k-point (¼, ¼, ¼). Values in r²SCAN, PBEsol and LDA are each relaxed again in that functional, on its own lattice, and HSE06's are single points on the r²SCAN+rVV10 structures. Energies, gaps and charges are taken on four k-points that include Γ, after a search for lower electronic states, which also tries spin in the main method, and in the others if the gap is narrow. A gap is between the last filled and the first empty level there, a defect's included. The smooth cutoff is centred at 570 eV, or 510 eV in HSE06. The cell's edges are free and its angles held. The polar phase's long axis is a, its polar and spacer layers alternate along b, and its polar axis is c. Space groups are those of the pure oxides. The starting state was tested for a plateau by relaxing its atoms further, towards 0.001 eV/Å, and then its cell if they moved, and any fall of over 0.5 meV per formula unit was kept. The reversed states and any minimum on a route weren't tested so. The cations are in one fixed quasi-random arrangement. VASP 6.6.1 repeated the r²SCAN+rVV10 points at (¼, ¼, ¼) and 600 eV. Coordinations are Hoppe's effective ones, with their weighted bond lengths. The dopants' and vacancies' sites aren't searched again in the reversed state, so it can differ in energy. Uniform reversal is a climbing elastic band on which the rows of anions along c are held in step, as is the ions' net shift along a and b. The atoms are otherwise free. A barrier is its top over the starting state. That top wasn't tested for a second unstable direction, so a lower way may lie beside it. The polarisation is half the charge that a reversal moves along c, by Berry phases. Those phases, and the images' and the reversed state's energies, are at (¼, ¼, ¼). The steepest slope is the field along c at which the band's own path would run downhill throughout. Nothing is relaxed in a field, so it only estimates the intrinsic coercive field. Real films switch by nuclei and moving walls, at lower fields. The free path holds no atoms, and its barrier depends on the cell's size. It was searched with PET-MAD, on which its way between the saddles rests. The other methods have only the saddle that is highest in the main one.", "known_errors": ["The checks against measurements give mean differences, for r²SCAN+rVV10 unless another method is named. Our marks were set beforehand. A value's is in brackets, and changes between compositions or stresses have to be within 50% of their size, with 80% going the right way.", "The polarisation by the tetragonal route, against spontaneous ones inferred from Y-doped HfO2 films: 12% off on 3 values (mark 20%). This met our marks.", "That polarisation, against √3 times the remanent one of (111) HfO2 films with Ce, Y or Zr: 2.1 times as large on 5 values (mark 20%); the changes are 46% off; 2 of 2 go the right way. This missed our marks. A remanent value counts only the part of a film that is polar and switches.", "The steepest slope of a uniform reversal's energy against its polarisation, on the route where it's least, against the coercive fields along c of (111) HfO2 films with Ce, Y or Zr: 7.7 times as large on 5 values (mark 50%). This missed our marks. Films switch by nuclei and moving walls.", "Barriers have no measured values. Other dopants weren't checked, nor the effects of vacancies or strain.", "VASP's r²SCAN+rVV10 differs by 4% on 22 barriers (of 74 meV per formula unit on average).", "In undoped crystals, on 24 barriers (of 106 meV per formula unit on average), the differences from the RPA are 5% for r²SCAN+rVV10, 7% for r²SCAN, 5% for PBEsol, 9% for LDA and 12% for HSE06.", "The free path is searched twice, the second time harder, and the lower sound one is kept. ", "Our DFT code warns that the Berry phases' mesh is coarse, but 2×2×4 k-points changed 15 polarisations by 0.3% at most.", "Another quasi-random arrangement of the dopants changed 48 uniform barriers by 11% on average, and 37 meV per formula unit at most."], "starting_state": {"r²SCAN+rVV10": {"a_b_c_A": [5.256, 5.036, 5.055], "volume_per_cation_site_A3": 33.45, "by_element": {"Te": {"coordination": 4.6, "bond_A": 2.067, "bader_charge_e": 2.48}, "Hf": {"coordination": 6.8, "bond_A": 2.134, "bader_charge_e": 2.73}, "O": {"coordination": 3.4, "bond_A": 2.13, "bader_charge_e": -1.36}}, "mean_anion_shifts_from_fluorite_A": {"tetragonal_along_a": 0.355, "polar_along_c": 0.277, "antipolar_along_c": 0.297}}, "gap_eV": {"r²SCAN+rVV10": 3.95, "HSE06": 4.85}}, "uniform_reversal": {"by the tetragonal structure": {"motion": "The threefold oxygens go back through their fluorite sites, and the same layers end polar.", "barrier_meV_per_formula_unit": {"r²SCAN+rVV10": 105.5, "r²SCAN": 98.3, "PBEsol": 95.9, "LDA": 94.6, "HSE06": 94.7, "r²SCAN+rVV10 in VASP": 110.5}, "polarisation_uC_per_cm2": {"r²SCAN+rVV10": 49.7, "r²SCAN": 47.9, "PBEsol": 50.3, "LDA": 52.7}, "steepest_slope_as_a_field_there_and_back_MV_per_cm": {"r²SCAN+rVV10": [25.1, 23.8], "r²SCAN": [22.2, 22.5], "PBEsol": [22.0, 22.2], "LDA": [26.3, 24.8]}, "reversed_state's_energy_meV_per_formula_unit": {"r²SCAN+rVV10": 2.8, "r²SCAN": 3.0, "PBEsol": 2.2, "LDA": 2.1}, "r²SCAN+rVV10": {"tetragonal_minimum": "a distorted one, in which only 43% of the Hf and Zr that could have eight bonds keep them", "anions'_mean_travel_against_the_cations_A": 0.555, "effective_charge_of_an_anion_over_that_travel_e": -1.87, "images": {"charge_switched_uC_per_cm2": [0.0, 7.7, 15.6, 25.4, 35.2, 45.4, 50.9, 55.9, 63.9, 74.9, 84.2, 93.0, 99.4], "energy_meV_per_formula_unit": [0.0, 17.5, 57.1, 92.7, 105.4, 94.2, 84.6, 93.0, 99.9, 90.8, 62.4, 20.9, 2.8], "largest_force_left_eV_per_A": 0.07}}, "top": {"r²SCAN+rVV10": {"a_b_c_A": [5.248, 5.08, 5.08], "volume_per_cation_site_A3": 33.85, "by_element": {"Te": {"bond_A": 2.068, "bader_charge_e": 2.5}, "Hf": {"coordination": 6.2, "bond_A": 2.118, "bader_charge_e": 2.73}, "O": {"coordination": 3.1, "bond_A": 2.117, "bader_charge_e": -1.36}}, "mean_anion_shifts_from_fluorite_A": {"tetragonal_along_a": 0.311, "polar_along_c": 0.081, "antipolar_along_c": 0.096}}, "gap_eV": {"r²SCAN+rVV10": 3.87, "HSE06": 4.75}}}, "with the layers changing roles": {"motion": "The spacer layers turn polar as the polar ones turn into spacers. Halfway is the Pbcn structure, or the tetragonal one where the antipolar shift vanishes.", "barrier_meV_per_formula_unit": {"r²SCAN+rVV10": 88.4, "r²SCAN": 56.4, "PBEsol": 84.0, "HSE06": 43.8, "r²SCAN+rVV10 in VASP": 97.2}, "HSE06_along_the_band": {"about": "The r²SCAN+rVV10 top is image 8, where the start is 0. HSE06 was run on each inner image whose r²SCAN+rVV10 energy over the start is positive and exceeds 80% of HSE06's at that top, and its highest counts as its top. Its own path wasn't relaxed.", "energy_by_image_meV_per_formula_unit": {"2": 33.6, "3": 43.8, "4": 35.9, "5": 24.1, "6": 13.6, "7": 24.0, "8": 35.9, "9": 43.8, "10": 33.6}}, "polarisation_uC_per_cm2": {"r²SCAN+rVV10": 49.5, "r²SCAN": 47.7, "PBEsol": 50.1, "LDA": 52.5}, "steepest_slope_as_a_field_there_and_back_MV_per_cm": {"r²SCAN+rVV10": [15.7, 15.7], "r²SCAN": [17.8, 12.9], "PBEsol": [15.3, 15.3], "LDA": [19.7, 19.7]}, "reversed_state's_energy_meV_per_formula_unit": {"r²SCAN+rVV10": 0.0, "r²SCAN": 0.0, "PBEsol": 0.0, "LDA": 0.0}, "antipolar_shift_near_halfway_A": {"r²SCAN+rVV10": 0.4, "r²SCAN": 0.41, "PBEsol": 0.4, "LDA": 0.39}, "r²SCAN+rVV10": {"anions'_mean_travel_against_the_cations_A": 0.553, "effective_charge_of_an_anion_over_that_travel_e": -1.87, "images": {"charge_switched_uC_per_cm2": [0.0, 9.3, 20.9, 33.3, 45.0, 49.2, 49.7, 49.9, 54.1, 65.5, 78.1, 89.8, 99.1], "energy_meV_per_formula_unit": [0.0, 17.3, 54.7, 80.4, 88.4, 84.8, 79.9, 84.8, 88.4, 80.6, 54.8, 17.3, 0.0], "largest_force_left_eV_per_A": 0.03}}, "top": {"r²SCAN+rVV10": {"a_b_c_A": [5.607, 4.98, 5.16], "volume_per_cation_site_A3": 36.02, "by_element": {"Te": {"coordination": 5.0, "bond_A": 2.094, "bader_charge_e": 2.48}, "Hf": {"coordination": 5.9, "bond_A": 2.086, "bader_charge_e": 2.74}, "O": {"coordination": 2.9, "bond_A": 2.087, "bader_charge_e": -1.36}}, "mean_anion_shifts_from_fluorite_A": {"tetragonal_along_a": 0.531, "polar_along_c": -0.047, "antipolar_along_c": 0.365}}, "gap_eV": {"r²SCAN+rVV10": 3.94, "HSE06": 4.79}}}, "across the cation planes": {"motion": "The threefold oxygens go on through a plane of cations, by the Pbcm structure. That moves charge the opposite way to the other two routes.", "barrier_meV_per_formula_unit": {"r²SCAN+rVV10": 175.9, "r²SCAN": 186.1, "PBEsol": 175.4, "LDA": 174.2, "HSE06": 201.8, "r²SCAN+rVV10 in VASP": 180.5}, "polarisation_uC_per_cm2": {"r²SCAN+rVV10": 71.5, "r²SCAN": 72.7, "PBEsol": 71.1, "LDA": 70.7}, "steepest_slope_as_a_field_there_and_back_MV_per_cm": {"r²SCAN+rVV10": [19.2, 19.1], "r²SCAN": [20.0, 20.0], "PBEsol": [18.8, 18.8], "LDA": [19.4, 19.4]}, "reversed_state's_energy_meV_per_formula_unit": {"r²SCAN+rVV10": 0.1, "r²SCAN": 0.1, "PBEsol": 0.1, "LDA": 0.1}, "r²SCAN+rVV10": {"anions'_mean_travel_against_the_cations_A": 0.71, "effective_charge_of_an_anion_over_that_travel_e": -2.1, "images": {"charge_switched_uC_per_cm2": [0.0, 7.5, 19.2, 35.0, 52.9, 71.4, 90.5, 108.6, 124.3, 135.7, 143.1], "energy_meV_per_formula_unit": [0.0, 11.6, 51.7, 111.9, 158.9, 175.9, 158.2, 109.8, 50.1, 11.3, 0.1], "largest_force_left_eV_per_A": 0.08}}, "top": {"r²SCAN+rVV10": {"a_b_c_A": [5.284, 4.97, 5.004], "volume_per_cation_site_A3": 32.85, "by_element": {"Te": {"coordination": 4.9, "bond_A": 2.081, "bader_charge_e": 2.47}, "Hf": {"coordination": 6.2, "bond_A": 2.115, "bader_charge_e": 2.72}, "O": {"coordination": 3.1, "bond_A": 2.103, "bader_charge_e": -1.35}}, "mean_anion_shifts_from_fluorite_A": {"tetragonal_along_a": 0.371, "polar_along_c": 0.625, "antipolar_along_c": 0.625}}, "gap_eV": {"r²SCAN+rVV10": 3.87, "HSE06": 4.72}}}}, "easiest_uniform_route": {"r²SCAN+rVV10": "with the layers changing roles", "r²SCAN": "with the layers changing roles", "PBEsol": "with the layers changing roles", "LDA": "by the tetragonal structure", "HSE06": "with the layers changing roles", "r²SCAN+rVV10 in VASP": "with the layers changing roles"}, "lowest_free_path_found": {"search": "PET-MAD relaxed 14 paths, towards 3 reversed states. The one that was kept, by its r²SCAN+rVV10 top, began as the route across the cation planes, taken by single rows of oxygen. It has 4 high summits in PET-MAD, of which r²SCAN+rVV10 refined 2.", "barrier_meV_per_formula_unit": {"r²SCAN+rVV10": 55.9, "r²SCAN": 58.5, "PBEsol": 54.6, "LDA": 55.2, "r²SCAN+rVV10 in VASP": 56.8}, "PET-MAD": {"deepest_well_on_the_way_under_both_polar_states_meV_per_formula_unit": 3}, "r²SCAN+rVV10": {"barrier_eV_per_cell": 1.79, "barrier_over_the_lowest_uniform_one": 0.63, "rows_of_oxygen_at_the_top": {"under a fifth of the way": 0, "on their way": 2, "over four fifths of the way": 6}}, "top": {"r²SCAN+rVV10": {"a_b_c_A": [5.253, 5.012, 5.061], "volume_per_cation_site_A3": 33.31, "by_element": {"Te": {"coordination": 4.9, "bond_A": 2.078, "bader_charge_e": 2.48}, "Hf": {"coordination": 6.7, "bond_A": 2.132, "bader_charge_e": 2.73}, "O": {"coordination": 3.3, "bond_A": 2.126, "bader_charge_e": -1.36}}, "mean_anion_shifts_from_fluorite_A": {"tetragonal_along_a": 0.311, "polar_along_c": 0.823, "antipolar_along_c": 0.799}}, "gap_eV": {"r²SCAN+rVV10": 3.9, "HSE06": 4.78}}}, "changes": {"from": "HfO2, stress-free", "the barrier to uniform reversal by the tetragonal structure, in meV per formula unit": {"r²SCAN+rVV10": 19.9, "r²SCAN": 13.7, "PBEsol": 16.1, "LDA": 15.7, "HSE06": 14.5, "methods_agree_on_the_sign": "yes"}, "the barrier to uniform reversal with the layers changing roles, in meV per formula unit": {"r²SCAN": -9.1, "HSE06": -8.2, "methods_agree_on_the_sign": "yes"}, "the barrier to uniform reversal across the cation planes, in meV per formula unit": {"r²SCAN+rVV10": 8.2, "r²SCAN": 4.1, "PBEsol": 4.9, "LDA": 8.0, "HSE06": 1.7, "methods_agree_on_the_sign": "too close to tell"}, "the barrier on the lowest free path found, in meV per formula unit": {"r²SCAN+rVV10": -5.0, "methods_agree_on_the_sign": "yes"}, "the polarisation that reverses by the tetragonal structure, in μC/cm²": {"r²SCAN+rVV10": -4.2, "r²SCAN": -4.3, "PBEsol": -4.1, "LDA": -4.2, "methods_agree_on_the_sign": "yes"}, "the polarisation that reverses across the cation planes, in μC/cm²": {"r²SCAN+rVV10": 3.3, "r²SCAN": 3.4, "PBEsol": 3.4, "LDA": 3.3, "methods_agree_on_the_sign": "yes"}}, "r²SCAN+rVV10_structure_at_the_top_with_the_layers_changing_roles": {"cell_A": [[11.213, 0.0, 0.0], [0.0, 9.96, 0.0], [0.0, 0.0, 10.32]], "fractional_positions": {"Te": "0.0331 0.0096 0.0228; 0.2192 0.4973 0.2661", "Hf": "0.0311 0.9997 0.5176; 0.9774 0.2602 0.2843; 0.9624 0.2512 0.7659; 0.0276 0.4986 0.0146; 0.0236 0.4959 0.5222; 0.9766 0.7532 0.2681; 0.9635 0.7551 0.7715; 0.2274 0.9945 0.2721; 0.2207 0.9969 0.7663; 0.2847 0.2545 0.0173; 0.2739 0.2535 0.5209; 0.2180 0.5049 0.7704; 0.2778 0.7621 0.0310; 0.2833 0.7489 0.5172; 0.5250 0.9984 0.0254; 0.5318 0.0002 0.5215; 0.4719 0.2573 0.2760; 0.4687 0.2481 0.7687; 0.5302 0.5000 0.0224; 0.5298 0.5004 0.5218; 0.4788 0.7538 0.2691; 0.4664 0.7516 0.7744; 0.7229 0.0031 0.2687; 0.7175 0.9958 0.7762; 0.7813 0.2557 0.0226; 0.7726 0.2503 0.5187; 0.7238 0.4970 0.2729; 0.7188 0.5020 0.7716; 0.7796 0.7566 0.0254; 0.7802 0.7499 0.5175", "O": "0.1818 0.1076 0.1036; 0.0681 0.0932 0.3405; 0.1715 0.1144 0.6108; 0.0681 0.1121 0.8629; 0.0842 0.3853 0.1739; 0.1313 0.3421 0.4311; 0.0709 0.3911 0.6850; 0.1736 0.3869 0.9275; 0.1875 0.5983 0.1075; 0.0711 0.6060 0.3571; 0.1781 0.6046 0.5965; 0.0721 0.6158 0.8578; 0.1186 0.8466 0.1803; 0.1793 0.8917 0.4350; 0.0746 0.8859 0.6776; 0.1696 0.8858 0.9230; 0.4307 0.1483 0.1115; 0.3225 0.1458 0.3577; 0.4223 0.1377 0.6069; 0.3213 0.1393 0.8580; 0.3383 0.3757 0.1705; 0.4115 0.3744 0.4328; 0.3219 0.3640 0.6838; 0.4254 0.3651 0.9282; 0.4310 0.6487 0.1050; 0.3227 0.6621 0.3428; 0.4240 0.6388 0.6093; 0.3179 0.6461 0.8626; 0.3526 0.8880 0.1697; 0.4264 0.8688 0.4280; 0.3266 0.8660 0.6771; 0.4162 0.8718 0.9263; 0.6806 0.1110 0.1043; 0.5758 0.1135 0.3568; 0.6744 0.1111 0.6114; 0.5694 0.1084 0.8596; 0.5832 0.3827 0.1756; 0.6594 0.3769 0.4219; 0.5762 0.3831 0.6764; 0.6729 0.3872 0.9275; 0.6793 0.6109 0.1102; 0.5756 0.6120 0.3595; 0.6757 0.6106 0.6058; 0.5706 0.6095 0.8560; 0.5922 0.8814 0.1727; 0.6750 0.8869 0.4251; 0.5751 0.8831 0.6771; 0.6639 0.8789 0.9269; 0.9368 0.1633 0.1046; 0.8266 0.1446 0.3559; 0.9258 0.1442 0.5997; 0.8200 0.1434 0.8573; 0.8358 0.3745 0.1764; 0.9009 0.3823 0.4249; 0.8229 0.3650 0.6766; 0.9197 0.3720 0.9221; 0.9331 0.6460 0.1044; 0.8247 0.6433 0.3539; 0.9222 0.6378 0.6116; 0.8205 0.6412 0.8631; 0.8398 0.8738 0.1825; 0.9282 0.8603 0.4337; 0.8231 0.8667 0.6769; 0.9079 0.8753 0.9197"}}, "run_times": ["tighter r²SCAN+rVV10 relaxations of the phases in our DFT code, 15 runs (96 atoms): 78 to 381 s each on 8 vCPUs (AMD EPYC, Intel Xeon).", "one route's r²SCAN+rVV10 relaxations and elastic bands in our DFT code, with starts and steps from PET-MAD, 4 runs (96 atoms): 1,145 to 1,709 s each on 8 vCPUs (AMD EPYC, Intel Xeon).", "a search for paths with PET-MAD, and its r²SCAN+rVV10 saddles in our DFT code, 2 runs (96 atoms): 1,440 to 2,581 s each on 16 vCPUs (AMD EPYC).", "r²SCAN+rVV10 single points in our DFT code, with a search for lower electronic states and Bader charges (96 atoms): 1,241 s on 16 vCPUs (AMD EPYC).", "the phases, bands and saddle relaxed again in r²SCAN, in our DFT code, with steps from PET-MAD (96 atoms): 2,602 s on 8 vCPUs (AMD EPYC).", "tighter r²SCAN relaxations of the phases in our DFT code (96 atoms): 279 s on 8 vCPUs (AMD EPYC).", "r²SCAN single points in our DFT code, with a search for lower electronic states (96 atoms): 580 s on 16 vCPUs (AMD EPYC).", "the phases, bands and saddle relaxed again in PBEsol, in our DFT code, with steps from PET-MAD (96 atoms): 1,884 s on 8 vCPUs (AMD EPYC).", "tighter PBEsol relaxations of the phases in our DFT code (96 atoms): 237 s on 8 vCPUs (AMD EPYC).", "PBEsol single points in our DFT code, with a search for lower electronic states (96 atoms): 132 s on 16 vCPUs (AMD EPYC).", "the phases, bands and saddle relaxed again in LDA, in our DFT code, with steps from PET-MAD (96 atoms): 2,912 s on 8 vCPUs (AMD EPYC).", "tighter LDA relaxations of the phases in our DFT code (96 atoms): 908 s on 8 vCPUs (Intel Xeon).", "LDA single points in our DFT code, with a search for lower electronic states (96 atoms): 144 s on 16 vCPUs (AMD EPYC).", "HSE06 single points in our DFT code, with a search for lower electronic states (96 atoms): 73 s on one H200.", "r²SCAN+rVV10 single points in our DFT code, with a search for lower electronic states and Berry phases (96 atoms): 1,908 s on 16 vCPUs (AMD EPYC).", "r²SCAN single points in our DFT code, with a search for lower electronic states and Berry phases (96 atoms): 1,760 s on 16 vCPUs (AMD EPYC).", "PBEsol single points in our DFT code, with a search for lower electronic states and Berry phases (96 atoms): 505 s on 16 vCPUs (AMD EPYC).", "LDA single points in our DFT code, with a search for lower electronic states and Berry phases (96 atoms): 361 s on 16 vCPUs (AMD EPYC).", "r²SCAN+rVV10 single points in our DFT code, with a search for lower electronic states, 2 runs (96 atoms): 244 to 1,814 s each on 16 vCPUs (AMD EPYC, Intel Xeon).", "HSE06 single points in our DFT code, with a search for lower electronic states (96 atoms): 98 s on one H100."]}